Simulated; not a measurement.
{"formula": "Ca3Ga4Ge2", "space_group": "C2/m", "property": "optical response and colour of a metal", "method": {"name": "r²SCAN", "program": "dft", "known_error": "In our tests on 21 metals, its reflectance near 633 nm missed the measured one by 4 percentage points in the median, but by 19 to 28 in copper, TiN and AuAl₂, and in an earlier test by 38 in VN."}, "notes": ["The spectrum is that of independent particles, without local fields or spin–orbit coupling. The free electrons' damping isn't calculated, but taken as 0.1 eV. The transitions between bands are smeared by 0.1 eV, and their lifetimes, which would smooth peaks and dips, are left out.", "A reflectance is a flat surface's at normal incidence, and the colour is that of its mirror reflection in daylight. They and ε are means over polarisations. The film is free-standing and has that mean ε, and the sunlight is AM1.5G. The sphere is far smaller than the wavelength, and a value for a range is a mean over photon energy.", "The lowest plasmon is taken as the first energy at which ε₁ rises through zero with an ε₂ under 2, or under 5 if that zero is sharp. The strongest peak of energy loss can lie far higher. Over 8 eV ε₁ often grazes zero, so the plasmon can be many eV wide, and another zero could have counted. Its energy hasn't been tested against measurement."], "values": {"unscreened_plasma_energy_of_free_electrons_eV": 3.0, "least_unscreened_plasma_energy_over_polarisations_eV": 2.66, "polarisation_of_plasmon_and_onset": "in the direction in which the crystal conducts best", "lowest_plasmon_eV": 13.53, "interband_onset_eV": null, "reflectance_percent": {"450 nm": 47, "550 nm": 47, "633 nm": 44, "650 nm": 43}, "permittivity_at_633_nm": {"ε1": 15, "ε2": 16}, "interband_ε2": {"0.5 eV": 12, "0.75 eV": 11, "1 eV": 11, "1.25 eV": 11, "1.5 eV": 11, "2 eV": 17, "3 eV": 16, "5 eV": 6.9}, "colour_CIELAB": {"L*": 74, "a*": -2, "b*": 0, "C*": 2}, "sunlight_absorbed_by_an_opaque_piece_percent": 55, "daylight_through_a_10_nm_film_percent": 21, "width_of_hyperbolic_range_eV": 0.0, "absorption_of_a_small_sphere_in_water_um2_per_um3": {"400 to 700 nm": 11, "700 to 1350 nm": 6.0}, "mean_interband_ε2_from_800_to_2500_nm": 11}, "structure": {"cell": {"a": 11.487, "b": 4.191, "c": 8.483, "beta": 98.31}, "sites": [["Ca", "2a", 0, 0, 0], ["Ca", "4i", 0.3284, 0, 0.3366], ["Ga", "4i", 0.0316, 0, 0.3687], ["Ga", "4i", 0.2634, 0, 0.9354], ["Ge", "4i", 0.3802, 0, 0.7142]], "relaxed_in": "r²SCAN", "starting_structure": "a calculated one from the Alexandria database"}, "ground_state": {"method": "r²SCAN", "program": "dft", "energy_above_hull_meV_per_atom": 4, "magnetic_order": "none"}, "notes_on_the_results": {"notes": ["The free electrons' plasma energy is 3.00 eV (3.2 at 40° from c, 3.1 along b and 2.7 at 31° from a). The plasmon is given for light polarised in the direction in which the crystal conducts best. That polarisation's ε₁ first rises through zero at 1.20 eV, but with an ε₂ of 9.9 that is too damped to count as a plasmon. The lowest zero that is sharp, or has little loss, is the plasmon at 13.53 eV.", "Up to 8 eV, the mean ε₂ of the transitions between bands has a local peak of 22 at 2.4 eV. For light polarised in the direction in which the crystal conducts best, the ε₂ of the transitions between bands is already over 1 at 0.3 eV, the lowest energy that is looked at, so no onset is given. A clear window, in which it stays under 1 just above the plasmon, is looked for only where the plasmon lies under 5 eV.", "At 633 nm, by axis, ε is 6.0 + 8.8i at 41° from a, 19 + 23i at 32° from c and 21 + 15i along b. Depending on the polarisation, the reflectance runs from 33 to 52%, a contrast of 18 points by the unrounded values.", "The absorption of a small sphere of it in water has no strong, clear peak between 0.5 and 5 eV, but rises to 69 μm² per μm³ by 5 eV. The sphere's plasmon needs ε₁ near −3.5 and a small ε₂.", "From 2.94 eV to 5.25 eV, ε₁ is negative for one polarisation and positive for another, and that is the widest of several such stretches. But to count as hyperbolic it has to be larger in size than ε₂ in both, and no such range is 0.05 eV wide. Within that stretch it comes nearest at 3.81 eV, where ε is −6.2 + 17i at 32° from c and 3.9 + 11i at 41° from a."]}, "run_times": {"this_property": ["r²SCAN single point with independent-particle optics (9 atoms, 375 k-points, 129 bands, k·p interpolation between the k-points): 50 s on 16 vCPUs (AMD EPYC)."]}}